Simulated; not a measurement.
{"formula": "ScCuZn2", "space_group": "Cmcm", "property": "Bader charges", "method": {"name": "r²SCAN, with Bader's analysis of the density", "program": "our DFT code", "known_error": "In our tests on over 100 crystals, our DFT code's and VASP's mean charges of an element differed by 0.01 e in the median, and by about 0.3 e at most, in perchlorates, where our DFT code's match a calculation with all the electrons."}, "notes": ["A Bader charge is not an oxidation state: in a salt it's usually smaller, and in an alloy it also counts how the atoms share the space.", "Our own script averages the atoms' charges, and gives any maximum of the density on a bond between two like atoms of a non-metal or metalloid to those atoms.", "Electrons between the atoms, as in an electride, count as an atom's unless the density has a maximum there."], "caution": "The crystal's structure or ground state is in some doubt; see the notes after the results.", "values": {"mean_charges_e": {"Sc": 1.55, "Cu": -0.79, "Zn": -0.38}, "mean_basin_volumes_Å3": {"Sc": 11.8, "Cu": 16.5, "Zn": 17.0}}, "structure": {"cell": {"a": 4.055, "b": 9.101, "c": 6.736}, "sites": [["Sc", "4c", 0, 0.073, 0.25], ["Cu", "4c", 0, 0.7817, 0.25], ["Zn", "8f", 0, 0.3644, 0.0571]], "relaxed_in": "r²SCAN", "starting_structure": "a calculated one from the Alexandria database"}, "ground_state": {"method": "r²SCAN", "program": "our DFT code", "energy_above_hull_meV_per_atom": 17, "magnetic_order": "none"}, "notes_on_the_results": {"notes": ["The remaining notes are on the crystal's structure and ground state.", "Learned potentials relaxed some other structures of this formula and put them higher, and DFT didn't calculate them, so one may still be lower."]}, "run_times": {"this_property": ["Our DFT code, r²SCAN single point with Bader charges (8 atoms, 800 k-points): 45 s on 4 vCPUs (AMD EPYC)."]}}